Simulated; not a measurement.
{"formula": "FeIr4Al3", "space_group": "P4/mmm", "property": "magnetic ground state among collinear orders", "method": {"name": "r²SCAN", "program": "dft", "known_error": "On metals of V to Ni other than oxides and halides in our tests, it told rightly whether a magnet has a net moment or is an antiferromagnet in 82 of 96, made strong magnets' net moments 14% too large on average, and gave moments to 13 of 22 that have no magnetic order. Its competing phases and elements may have used any of our builds. Put on one zero, their energies agreed within 0.13 meV per atom in nine of ten, but about one magnetic run in fifty ended in another state."}, "notes": ["The moments are spins alone, and a site's is that within a sphere whose radius is about 0.4 of its atom's shortest bond.", "The values with spin–orbit coupling rest on a further run, with no atom moved and the spins started along c. All the others leave it out.", "Moments that are too large can reverse the polarisation's sign, as they do in iron.", "r²SCAN puts the magnetic metals Cr, Fe and Co too low in energy beside many of their compounds, so one that has been made can seem unstable, most of all where that element is among its competing phases.", "In our tests r²SCAN made most magnetic metals' net moments too large, a few by over half. A weak moment can be several times too large, and even a large one may not be real."], "caution": "Some of these results are doubtful; see the notes after them.", "values": {"magnetic_order": "ferromagnetic", "kind_of_order_is_decided_in_this_method": false, "net_moment_μB_per_formula_unit": 4.58, "magnetisation_T": 0.5, "site_moments_μB": {"Fe": 3.42, "Ir": 0.3}, "spin_polarisation_at_fermi_level_percent": -55, "with_spin_orbit": {"sizes_of_spin_moments_μB": {"Fe": 3.41, "Ir": 0.28}, "net_spin_moment_μB_per_formula_unit": 4.52}, "without_it_on_the_same_k_points": {"sizes_of_spin_moments_μB": {"Fe": 3.42, "Ir": 0.3}, "net_spin_moment_μB_per_formula_unit": 4.59}, "list_of_orders": [{"order": "parallel spins", "energy_meV_per_magnetic_atom": 0}, {"order": "spins opposed in none of the Fe–Fe pairs at 4.24 Å and all at 5.98 Å", "energy_meV_per_magnetic_atom": 10.8}, {"order": "spins opposed in 1/4 of the Fe–Fe pairs at 4.24 Å and none at 5.98 Å", "energy_meV_per_magnetic_atom": 30}, {"order": "spins opposed in all of the Fe–Fe pairs at 4.24 Å and all at 5.98 Å", "energy_meV_per_magnetic_atom": 55}]}, "structure": {"cell": {"a": 4.246, "c": 5.977}, "sites": [["Fe", "1a", 0, 0, 0], ["Ir", "4i", 0, 0.5, 0.2511], ["Al", "1b", 0, 0, 0.5], ["Al", "1c", 0.5, 0.5, 0], ["Al", "1d", 0.5, 0.5, 0.5]], "relaxed_in": "r²SCAN", "starting_structure": "a calculated one from the Alexandria database"}, "ground_state": {"method": "r²SCAN", "program": "dft", "energy_above_hull_meV_per_atom": 12}, "notes_on_the_results": {"notes": ["By their coarse meshes of k-points, the list's energies can be several meV off.", "The polarisation is averaged over about 0.1 eV, and is negative since it favours the minority spin.", "Another structure of this formula, one from our own calculations in space group Im-3m, lies 12 meV per atom below the crystal.", "The magnetic order is undecided, since the lowest states are too close to rank with confidence. One of them has opposed spins and no net moment, and the values are for another.", "This is the lowest state found from nine collinear starts. The list's distances and energies, per Fe, are from rougher runs with fewer k-points, on the structure relaxed from parallel spins. With the two compared states relaxed and with the full k-points, the best other state lies 0.1 meV per Fe higher. The list leaves out further states, from +68 up."]}}